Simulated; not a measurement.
{"conductor": "NiSi (MnP type)", "space_group": "Pnma", "boundary": "(213) twin boundary", "disorientation_deg": 85, "series": ["The resistance of grain boundaries in NiSi (MnP type): twins by 180° about the boundary's normal", "The resistance of the (213) twin boundary in MnP type conductors"], "method": "Landauer transmission at zero bias between two semi-infinite perfect crystals, from plane-wave PAW DFT in our DFT code, in r²SCAN, PBEsol and LAK (the meta-GGA of Lebeda, Aschebrock and Kümmel), all on one structure. The junction's potential comes from a slab of 284 atoms, with about 15 Å or more of each crystal, k-points that span 57 Å or more, Fermi–Dirac occupations at 300 K and no search for lower electronic states. Each crystal's potential comes from a bulk run of its own. The plane waves fade out smoothly around 480 eV in r²SCAN, 360 eV in PBEsol and 570 eV in LAK. The conductance per area, G, is averaged over the electrons' energies at 300 K, with the atoms at rest, and is summed over 599 inequivalent k-points in r²SCAN, which the program refined. With G₁ and G₂ the perfect crystals' ballistic conductances, the specific resistance is 1/G − (1/G₁ + 1/G₂)/2, a formula that takes the arriving electrons' directions to be randomised. 1 fΩ m² is 10⁻¹⁵ Ω m². In r²SCAN, PBEsol and LAK we left out the program's second self-consistent run, at 300 K and on refined k-points.", "structure_found_by": "The clean boundary is flat, ordered and at 0 K. 2,114 trials on interatomic potentials, ranked by the learned potential PET-MAD, proposed its forms, at the crystal's own composition. r²SCAN relaxed the best in a periodic bicrystal, whose boundaries are about 12 Å apart, and this is the lowest that ended soundly, or the simplest that ties with it. It was then set between two perfect crystals at r²SCAN's lattice, which were held at the offset of that bicrystal's grains, and r²SCAN relaxed the 18 Å between them again, in a slab with about 7 Å or more of each.", "tests": "On 15 ordered grain boundaries in 11 conductors, 25 Å of each crystal in the slab changed the resistance by at most 0.5%. Relaxing a region about 10 Å thicker around each of those boundaries changed its resistance by at most 2%. As a second code, SIESTA with TBtrans repeated 200 of our smaller ordered boundaries in PBEsol, on the same structures and by the same formula. Of those, 95 had a guest, and 183 were drawn at random. It gave no result on 2 more. Our DFT code's whole resistance differed from SIESTA's by a median 1.3%, and by at most 20%.", "lab_check": "We found no usable measurement of the resistance of a boundary or fault in such a compound. On elemental metals' clean boundaries this method missed its lab check, as in earlier studies, since real polycrystals resisted up to several times as much.", "results": {"r²SCAN": {"specific_resistance_fOhm_m2": 2.48, "conductance_per_fOhm_m2": 0.2417, "perfect_crystal's_ballistic_conductance_per_fOhm_m2": 0.605, "percent_of_channels_reflected": 60.0, "program's_estimate_of_the_k_sum's_error_in_the_conductance_percent": 0.7}, "PBEsol": {"specific_resistance_fOhm_m2": 2.38, "conductance_per_fOhm_m2": 0.2494, "perfect_crystal's_ballistic_conductance_per_fOhm_m2": 0.612, "percent_of_channels_reflected": 59.3, "program's_estimate_of_the_k_sum's_error_in_the_conductance_percent": 0.8}, "LAK": {"specific_resistance_fOhm_m2": 2.55, "conductance_per_fOhm_m2": 0.2371, "perfect_crystal's_ballistic_conductance_per_fOhm_m2": 0.601, "percent_of_channels_reflected": 60.6, "program's_estimate_of_the_k_sum's_error_in_the_conductance_percent": 0.7}}, "range_across_methods_as_percent_of_their_mean": 7.2, "resistivity_that_one_such_boundary_across_a_line_every_10_nm_would_add_uOhm_cm": {"r²SCAN": 24.8, "PBEsol": 23.8, "LAK": 25.5}, "copper_calculated_likewise": {"boundary": "Σ5 (210)[001] symmetric tilt boundary", "specific_resistance_fOhm_m2": {"r²SCAN": 0.142, "PBEsol": 0.14, "LAK": 0.146}, "this_boundary's_over_that": {"r²SCAN": 17, "PBEsol": 17, "LAK": 17}}, "the_boundary": {"about": "In r²SCAN, for the clean boundary in the periodic bicrystal. A bond joins unlike atoms within 2.94 Å. An atom is disturbed if its neighbours lie, as a root mean square, over a tenth of the shortest bond from their places in either grain.", "lattice_constants_A": [5.111, 3.345, 5.569], "energy_J_m2": 0.799, "excess_volume_A3_per_A2": 0.06, "repeat's_area_A2": 69.5, "the_boundary's_plane_is": "a glide plane", "disturbed_atoms_per_nm2": 40.3, "net_bonds_missing_per_nm2": 2.9, "shortest_distances_A": {"bicrystal": {"Ni–Ni": 2.53, "Ni–Si": 2.24, "Si–Si": 2.49}, "bulk": {"Ni–Ni": 2.64, "Ni–Si": 2.26, "Si–Si": 2.65}}}, "its_electrons": {"method": "r²SCAN", "percent_reflected_at_0.15_eV_below_the_Fermi_level_at_it_and_0.15_eV_above": [62, 60, 60], "least_and_most_Bader_charge_e": {"between_the_crystals": {"Si": [0.42, 0.59], "Ni": [-0.7, -0.37]}, "in_the_lower_crystal": {"Ni": -0.53, "Si": 0.52}}}, "structure": {"repeat_in_the_plane_A": [[8.2657, 0.0, 0.0], [-0.4536, 8.4062, 0.0]], "lower_crystal": {"fills_the_heights_below_A": 3.151, "vectors_A": [[-8.2657, 0.0, 0.0], [0.4536, -8.4062, 0.0], [1.3534, 2.7346, 1.3701]], "atoms_A": [["Ni", 1.19, 7.029, 5.28], ["Ni", 5.274, 7.074, 5.238], ["Ni", 6.396, 5.581, 7.111], ["Ni", 2.311, 5.535, 7.153], ["Si", 4.002, 6.649, 3.26], ["Si", 3.253, 7.497, 6.391], ["Si", 3.583, 5.961, 9.131], ["Si", 4.332, 5.113, 6.0]]}, "atoms_between_A": [["Si", 1.169, 8.049, 3.26], ["Si", 4.002, 6.65, 3.253], ["Si", 5.978, 3.431, 3.65], ["Si", 0.542, 2.028, 3.65], ["Ni", 3.915, 4.342, 3.872], ["Ni", -0.169, 4.299, 3.915], ["Ni", 3.688, 0.112, 4.369], ["Ni", 7.87, 0.067, 4.42], ["Si", 2.97, 2.379, 4.629], ["Si", 5.809, 0.977, 4.632], ["Si", 7.332, 6.163, 5.027], ["Si", 1.894, 4.765, 5.026], ["Ni", 5.275, 7.073, 5.233], ["Ni", 1.185, 7.031, 5.285], ["Ni", 5.032, 2.848, 5.74], ["Ni", 0.945, 2.802, 5.787], ["Si", 4.34, 5.114, 6.004], ["Si", 7.153, 3.715, 6.009], ["Si", 3.257, 7.495, 6.375], ["Si", 0.863, 0.487, 6.399], ["Ni", 7.073, 1.404, 6.617], ["Ni", 2.983, 1.359, 6.652], ["Ni", 6.397, 5.587, 7.128], ["Ni", 2.314, 5.55, 7.155], ["Si", 5.68, 7.842, 7.372], ["Si", 0.261, 6.449, 7.394], ["Si", 5.041, 1.811, 7.744], ["Si", 2.223, 3.248, 7.744], ["Ni", 0.152, 4.151, 7.993], ["Ni", 4.348, 4.098, 8.028], ["Ni", 7.739, 8.304, 8.486], ["Ni", 3.663, 8.25, 8.498], ["Si", 2.045, 0.786, 8.736], ["Si", 7.466, 2.181, 8.745], ["Si", 3.57, 5.95, 9.152], ["Si", 6.396, 4.566, 9.169], ["Ni", 1.557, 6.929, 9.385], ["Ni", 5.69, 6.821, 9.399], ["Ni", 1.261, 2.68, 9.799], ["Ni", 5.43, 2.58, 9.87], ["Si", 3.384, 3.496, 10.101], ["Si", 0.533, 4.977, 10.118], ["Si", 5.408, 0.31, 10.491], ["Si", 7.813, 7.335, 10.561], ["Ni", 3.306, 1.181, 10.618], ["Ni", 7.52, 1.186, 10.748], ["Ni", 2.582, 5.303, 11.3], ["Ni", 6.777, 5.372, 11.334], ["Si", 4.68, 6.223, 11.456], ["Si", 2.209, 7.618, 11.596], ["Si", 1.299, 1.673, 11.794], ["Si", 6.616, 3.021, 11.809], ["Ni", 0.443, 3.868, 12.106], ["Ni", 4.545, 3.946, 12.15], ["Ni", 4.318, 8.149, 12.631], ["Ni", 0.217, 8.071, 12.676], ["Si", 6.389, 7.224, 12.972], ["Si", 1.072, 5.876, 12.988], ["Si", 2.436, 3.415, 13.186], ["Si", 4.907, 2.02, 13.326], ["Ni", 7.003, 1.169, 13.447], ["Ni", 2.809, 1.1, 13.481], ["Ni", 7.293, 5.389, 14.033], ["Ni", 3.079, 5.384, 14.163], ["Si", 8.04, 3.132, 14.22], ["Si", 5.181, 4.513, 14.291], ["Si", 0.76, 0.774, 14.664], ["Si", 3.157, 7.699, 14.68], ["Ni", 5.203, 6.783, 14.912], ["Ni", 1.035, 6.883, 14.983], ["Ni", 5.917, 2.618, 15.382], ["Ni", 1.784, 2.726, 15.396], ["Si", 6.623, 0.363, 15.613], ["Si", 3.797, 1.747, 15.63], ["Si", 7.239, 6.384, 16.037], ["Si", 1.818, 4.989, 16.045], ["Ni", 3.89, 4.047, 16.283], ["Ni", 7.966, 4.101, 16.295], ["Ni", 4.121, 8.301, 16.753], ["Ni", -0.075, 8.354, 16.789], ["Si", 1.996, 7.451, 17.037], ["Si", 4.815, 6.014, 17.037], ["Si", 0.487, 2.246, 17.387], ["Si", 5.907, 3.639, 17.41], ["Ni", 2.54, 1.347, 17.627], ["Ni", 6.624, 1.384, 17.653], ["Ni", 2.756, 5.562, 18.13], ["Ni", 6.846, 5.607, 18.164], ["Si", 0.636, 4.691, 18.383], ["Si", 3.484, 3.292, 18.406], ["Si", 6.927, 7.918, 18.773], ["Si", 4.567, 0.911, 18.778], ["Ni", 0.718, 7.005, 18.995], ["Ni", 4.805, 7.052, 19.042], ["Ni", 1.412, 2.828, 19.496], ["Ni", 5.502, 2.87, 19.548], ["Si", 2.121, 0.562, 19.756], ["Si", 7.558, 1.959, 19.755], ["Si", 5.582, 5.18, 20.149], ["Si", 2.743, 6.582, 20.152], ["Ni", 7.643, 4.27, 20.361], ["Ni", 3.461, 4.315, 20.413], ["Ni", 0.058, 0.096, 20.867], ["Ni", 4.142, 0.139, 20.91], ["Si", 0.315, 6.231, 21.132], ["Si", 5.752, 7.634, 21.131], ["Si", 4.228, 2.447, 21.529], ["Si", 1.396, 3.846, 21.521]], "upper_crystal": {"fills_the_heights_above_A": 21.63, "vectors_A": [[8.2657, 0.0, 0.0], [-0.4536, 8.4062, 0.0], [-1.3534, -2.7346, 1.3701]], "atoms_A": [["Ni", 6.622, 1.377, 17.671], ["Ni", 2.538, 1.332, 17.629], ["Ni", 1.416, 2.826, 19.501], ["Ni", 5.501, 2.871, 19.543], ["Si", 3.81, 1.757, 15.651], ["Si", 4.559, 0.91, 18.781], ["Si", 4.229, 2.446, 21.521], ["Si", 3.48, 3.293, 18.391]]}}, "run_times": ["r²SCAN relaxation between two leads, in our DFT code (188 atoms): 164 s on 32 vCPUs (Intel Xeon).", "r²SCAN transmission in our DFT code, in which at least one calculation stopped for want of memory: 673 s on 32 vCPUs (Intel Xeon).", "r²SCAN transmission in our DFT code (284 atoms): 292 s on one H100.", "PBEsol transmission in our DFT code (284 atoms): 3,201 s on 32 vCPUs (AMD EPYC).", "LAK transmission in our DFT code, in which at least one calculation stopped for want of memory: 330 s on 32 vCPUs (AMD EPYC).", "LAK transmission in our DFT code (284 atoms): 335 s on one H100."]}